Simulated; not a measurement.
{"formula": "CuTcF7", "space_group": "C2/c", "property": "relaxed structure and formation energy", "method": {"name": "r²SCAN", "program": "dft", "known_error": "On oxides and halides in our tests, it missed measured formation enthalpies by 0.07 eV per atom and volumes by 1% on average. Its competing phases and elements may have used any of our builds. Put on one zero, their energies agreed within 0.13 meV per atom in nine of ten, but about one magnetic run in fifty ended in another state."}, "notes": ["A learned potential took the relaxation's first steps, and DFT finished it. No distortion of lower symmetry was looked for, except any that an order of spins or orbitals brings, so the crystal may be unstable against one.", "The hull is built from a list of measured and predicted phases of these elements, in the same method. Most of those were relaxed by a learned potential and then loosely by DFT, which in a few left the potential's cell as it was.", "In our tests the cohesive energies of 22 transition metals missed by 0.4 eV per atom on average, and a compound carries its elements' errors in proportion.", "The density takes Tc's mass number as 98.", "A label such as F1 counts that element's sites, in the structure's order.", "The formation energy is relative to fcc Cu, hcp Tc and F₂ molecules.", "Technetium has no stable isotope, so this crystal is radioactive.", "r²SCAN can choose the wrong magnetic order, or give one to a crystal that really has none."], "caution": "Some of these results are doubtful; see the notes after them.", "values": {"formation_energy_eV_per_atom": -2.133, "energy_above_hull_meV_per_atom": 0, "cohesive_energy_eV_per_atom": 3.95, "band_gap_eV": 0.55, "gap_is_direct": false, "least_direct_gap_eV": 0.57, "density_g_per_cm3": 3.58, "volume_Å3_per_atom": 15.18, "magnetic_order": "antiferromagnetic", "kind_of_order_is_decided_in_this_method": true, "net_moment_μB_per_formula_unit": 0.0, "dimensions_of_bonding": 3, "is_polar": false, "nearest_neighbours_Å": {"Tc–F": 1.83, "Cu–F": 1.85}, "neighbours": {"Cu": "6 F (2 at 1.85, 2 at 1.97 and 2 at 2.26 Å) [CuF₆ octahedron, uneven bonds]", "Tc": "6 F (2 at 1.83, 2 at 1.87 and 2 at 1.94 Å) [TcF₆ octahedron]", "F1": "2 Cu at 1.85 Å (147° apart)", "F2": "1 Tc at 1.94 Å and 1 Cu at 1.97 Å (Tc–F–Cu 137°)", "F3": "1 Tc at 1.87 Å and 1 Cu at 2.26 Å (Tc–F–Cu 135°)", "F4": "1 Tc at 1.83 Å"}, "shortest_distances_of_other_pairs_Å": {"Cu–Cu": 3.55, "Cu–Tc": 3.65}, "lowest_mixture_of_other_formulas": [{"formula": "CuTcF6", "space_group": "R-3", "share_of_atoms": 0.444, "formation_energy_eV_per_atom": -2.222, "structure_is_from": "OQMD"}, {"formula": "TcF6", "space_group": "Pnma", "share_of_atoms": 0.389, "formation_energy_eV_per_atom": -2.158, "structure_is_from": "the Materials Project"}, {"formula": "CuF2", "space_group": "P2_1/c", "share_of_atoms": 0.167, "formation_energy_eV_per_atom": -1.833, "structure_is_from": "the Materials Project"}], "energy_above_that_mixture_meV_per_atom": -1}, "structure": {"cell": {"a": 12.87, "b": 6.891, "c": 7.098, "beta": 119.78}, "sites": [["Cu", "4a", 0, 0, 0], ["Tc", "4c", 0.25, 0.25, 0], ["F", "4e", 0, 0.0773, 0.25], ["F", "8f", 0.1198, 0.2043, 0.0586], ["F", "8f", 0.1429, 0.2193, 0.704], ["F", "8f", 0.2188, 0.4888, 0.4763]], "relaxed_in": "r²SCAN", "before_relaxation": {"source": "a guess, made by putting other elements into another crystal's structure, and relaxing or resizing it with learned potentials", "space_group": "Imma", "cell": {"a": 7.079, "b": 11.207, "c": 6.594}, "sites": [["Cu", "4c", 0.25, 0.25, 0.25], ["Tc", "4a", 0, 0, 0], ["F", "4e", 0, 0.25, 0.331], ["F", "8h", 0, 0.0247, 0.7279], ["F", "16j", 0.1906, 0.1177, 0.0317]]}}, "notes_on_the_results": {"notes": ["The crystal's relaxation began in space group Imma with 18 atoms in the primitive cell, and didn't keep that symmetry.", "Through its 6 F, Cu shares corners with 2 Cu (Cu–F–Cu 147°) and 4 Tc. Through its 6 F, Tc shares corners with 4 Cu.", "No other structure of this formula was found to lie lower.", "The band gap is indirect, from the zone-boundary point k = (0, 0, 0.5) to the zone-boundary point k = (0.5, 0.5, −0.5). The least direct gap lies at the zone-boundary point k = (0, 0, 0.5). Here k is in the reciprocal axes of the conventional cell.", "Without a U, the gap in r²SCAN of a compound with moments on an open d shell can be several times too narrow."]}, "run_times": {"relaxation_and_ground_state": ["The learned potential PET-MAD, first guess at the structure, which DFT may not use (18 atoms): 14 s on 4 vCPUs (AMD EPYC).", "r²SCAN single point, 8 runs (18 atoms): from 9 s (48 k-points, light settings) to 38 s (32 k-points, spin-polarised) on 4 vCPUs (Intel Xeon), summing to 4.0 min.", "r²SCAN single point, 15 runs (spin-polarised): from 7 s (18 atoms, 48 k-points, light settings) to 1.8 min (36 atoms, 108 k-points) on 16 vCPUs, summing to 8.1 min.", "r²SCAN relaxation, 6 runs (spin-polarised): from 11 s (18 atoms, 72 k-points, 2 steps) to 2.6 min (18 atoms, 72 k-points, 9 steps) on 16 vCPUs (Intel Xeon), summing to 6.2 min.", "r²SCAN single point with band energies, 2 runs (18 atoms, 6×6×6 k-mesh, spin-polarised): 42 s (bands at 97 k-points) and 93 s (bands at 250 k-points) on 16 vCPUs (Intel Xeon).", "Together these used 4.7 vCPU-hours."]}}